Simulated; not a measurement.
{"formula": "FrGdSe2", "space_group": "R-3m", "property": "electric field gradients and quadrupole couplings", "method": {"name": "r²SCAN+rVV10", "program": "dft", "known_error": "In our tests on 74 crystals, none a known magnet or with a U, 83 quadrupole couplings lay typically 10% from the measured ones, but small ones can be far off, and in four salts with nearly degenerate d orbitals Fe's Mössbauer splittings were mostly 1.6 to 3 times too large."}, "notes": ["The gradients are for atoms at rest. Vzz is the tensor's principal value of largest size. A coupling is the size of eQVzz/h, for the isotope's tabulated quadrupole moment Q (Stone, IAEA, INDC(NDS)-0833, 2021).", "Spin–orbit coupling is left out, which can move the gradients at and beside Gd. In our tests it moved some heavy elements' by next to nothing, and Bi's in Bi₂Se₃ by over half.", "The gradient at Gd is less sure than the known error says: in our tests on three metals, Gd's was 0.4 to 1.6 times the measured one.", "We haven't compared a gradient at Fr with measurement, so the known error doesn't cover it.", "The gradients are those of the magnetic state, whose order, uneven filling of the orbitals or slight distortion can give a site a gradient or an asymmetry that the structure's symmetry forbids. Where it makes a site's atoms differ, the largest is given. An NQR line leaves out the hyperfine field of that order, which would split it.", "The remaining notes are on the crystal's structure and ground state.", "Nearly all the compounds of Fr from which the hull is built are copies of like elements' compounds, so a missing competing phase is likelier than usual.", "The gap in r²SCAN+rVV10 is typically 20 to 30% too narrow, by our tests.", "With spin–orbit coupling a gap in r²SCAN+rVV10 is usually too narrow, so it needn't be nearer the real one than the gap without.", "r²SCAN+rVV10 can choose the wrong magnetic order, or give one to a crystal that really has none."], "values": {"sites": {"Fr": {"Vzz_1e21_V_per_m2": -37.6, "asymmetry": 0.0}, "Gd": {"Vzz_1e21_V_per_m2": 3.83, "asymmetry": 0.01, "Vzz_axis": "along c", "isotope": "155Gd", "quadrupole_coupling_size_MHz": 117, "highest_NQR_line_MHz": 58.7}, "Se": {"Vzz_1e21_V_per_m2": -0.08, "asymmetry": 0.3}}}, "structure": {"cell": {"a": 4.267, "c": 25.436}, "sites": [["Fr", "3a", 0, 0, 0], ["Gd", "3b", 0, 0, 0.5], ["Se", "6c", 0, 0, 0.228]], "relaxed_in": "r²SCAN+rVV10", "starting_structure": "a guess, made by putting other elements into another crystal's structure, with its cell estimated from like compounds, by learned potentials and a fit to DFT's volumes"}, "ground_state": {"method": "r²SCAN+rVV10", "program": "dft", "energy_above_hull_meV_per_atom": 0, "magnetic_order": "antiferromagnetic"}, "run_times": {"this_property": ["r²SCAN+rVV10 single point with electric field gradients (8 atoms, 196 k-points, spin-polarised): 34 s on 16 vCPUs (Intel Xeon)."]}}